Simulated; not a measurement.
{"formula": "BaMgAu2Ga2", "space_group": "P-3m1", "property": "orbital make-up of the electronic states", "method": {"name": "r²SCAN, with Löwdin's projections of the states", "program": "our DFT code", "known_error": "In our tests on 61 crystals, our DFT code and VASP agreed within 0.05 eV on a centre and 1 point on a share nine times in ten, but another choice of orbitals often changes a share by 10 to 60% of itself, and typically moves a centre by 0.1 eV, or by 0.3 for an early metal's d and 0.7 for a metal's p."}, "notes": ["Our DFT code projects the states on free atoms' orbitals, made orthogonal by Löwdin's method, and our own script averages over energy, so counts and shares are approximate.", "A shell's centre is the mean energy of the middle 80% of its filled states, over all its element's atoms, and its marks are the means around their 10% and 90% points. Its count includes its share of the bonds, so a formally empty shell has one too.", "Energies are from the Fermi level, and states are counted down to −12 eV, or −17 for Ba 5p, Ga 4s and Ga 4p. A shell may have gaps between its marks, so its centre is a mean and needn't be a level. Weight in a distant band can pull a mark far out, and the centre too.", "Densities of states are of both spins, and are converged to about 5%, except beside narrow peaks and in dips. Those at the Fermi level are averaged over about 0.1 eV, so beside a steep edge they take in its tail.", "The rest of the states lies in shells that aren't named, such as most elements' outer s, or in no orbital, as between the atoms. Most metals' empty p shells aren't projected on, so their neighbours' counts and shares take in part of that weight.", "The empty d shell of Ba is projected on for the shares, and not for the counts.", "The d shell of Ba is wide enough to take in part of the neighbours' states, so its weight at the Fermi level can be too high.", "These states are calculated without spin–orbit coupling, which would split Au 5d and Ba 5p."], "values": {"filled_shells": {"Ba 5p": {"electrons_per_atom": 6.0, "centre_eV": -13.9, "lower_mark_eV": -14.1, "upper_mark_eV": -13.6}, "Au 5d": {"electrons_per_atom": 9.6, "centre_eV": -5.08, "lower_mark_eV": -6.1, "upper_mark_eV": -4.0}, "Ga 4s": {"electrons_per_atom": 1.6, "centre_eV": -6.3, "lower_mark_eV": -8.9, "upper_mark_eV": -1.9}, "Ga 4p": {"electrons_per_atom": 2.9, "centre_eV": -2.74, "lower_mark_eV": -6.7, "upper_mark_eV": -0.4}}, "states_at_the_fermi_level_per_eV_per_atom": 0.37, "mean_states_per_eV_per_atom_in_ranges_from_the_fermi_level": {"−1.5 to 0 eV": 0.39, "−0.3 to 0 eV": 0.43, "0 to 0.3 eV": 0.37, "0 to 1.5 eV": 0.38}, "shares_at_the_fermi_level_percent": {"Ga 4p": 52, "Ba 5d": 24, "Au 5d": 7, "Ga 4s": 3, "the rest": 13}, "states_at_the_fermi_level_per_eV_per_atom_of_its_element": {"Ba 5d": 0.54, "Au 5d": 0.078, "Ga 4s": 0.039, "Ga 4p": 0.59}}, "structure": {"cell": {"a": 4.493, "c": 7.857}, "sites": [["Ba", "1a", 0, 0, 0], ["Mg", "1b", 0, 0, 0.5], ["Au", "2d", "1/3", "2/3", 0.3282], ["Ga", "2d", "1/3", "2/3", 0.6898]], "relaxed_in": "r²SCAN", "starting_structure": "a calculated one from the Alexandria database"}, "ground_state": {"method": "r²SCAN", "program": "our DFT code", "energy_above_hull_meV_per_atom": 0, "magnetic_order": "none"}, "notes_on_the_results": {"notes": ["Within 1.5 eV of the Fermi level the density of states, per eV and atom and averaged over about 0.1 eV, is highest (0.50) at −0.70 eV. Within 1.5 eV of the Fermi level it is lowest (0.26) at the upper end of that range."]}, "run_times": {"this_property": ["Our DFT code, r²SCAN single point with density of states, 2 runs (6 atoms, 405 k-points, 2,601-point k-mesh for the density of states): 10 to 13 s each on 16 vCPUs (AMD EPYC).", "Of these, the runs added for the analysis of the shells (methods run: r²SCAN) used 2.7 vCPU-minutes.", "Of these, the runs added for the analysis of the Fermi level (methods run: r²SCAN) used 3.5 vCPU-minutes.", "A calculation may also rest on runs that weren't added for it."]}}